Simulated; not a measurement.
{"formula": "Hf2ON2", "space_group": "C2", "property": "effective masses", "method": {"name": "r²SCAN without spin–orbit coupling or phonons, as the bare bands' conductivity masses, averaged over each edge's carriers at 300 K", "program": "The DFT code and BoltzTraP2 26.3.1", "known_error": "In our tests against HSE06 with spin–orbit coupling, r²SCAN's mean masses were 8% off for the electrons of 12 semiconductors and 13% off for the holes of nine, which were mostly too light."}, "notes": ["A carrier's mass is the harmonic mean over directions.", "The distance to the next band is the least at one k-point, among the states within 0.1 eV of the edge.", "Coordinates of k are in the reciprocal axes of the conventional cell.", "The remaining notes are on the crystal's structure and ground state.", "The gap in r²SCAN is typically 20 to 30% too narrow, by our tests."], "values": {"electron_mass_mₑ": 1.6, "electron_masses_by_direction_mₑ": {"at 8° from a": 0.99, "along b": 2.1, "at 8° from the normal to the ab plane": 2.8}, "electron_density_of_states_mass_mₑ": 3.7, "effective_density_of_conduction_states_at_300_K_per_cm3": 1.8e+20, "conduction_bottom_at": "near k = (0, 0.57, 0)", "distance_to_the_next_conduction_band_eV": 0.07, "hole_mass_mₑ": 2.7, "hole_masses_by_direction_mₑ": {"at 11° from the normal to the ab plane": 1.8, "along b": 3.4, "at 11° from a": 3.6}, "hole_density_of_states_mass_mₑ": 4.5, "effective_density_of_valence_states_at_300_K_per_cm3": 2.4e+20, "valence_top_at": "near k = (0, 0.57, 0)", "distance_to_the_next_valence_band_eV": 0.03}, "structure": {"cell": {"a": 9.511, "b": 5.415, "c": 10.282, "beta": 108.56}, "sites": [["Hf", "4c", 0.0569, 0, 0.1608], ["Hf", "4c", 0.0607, 0.4874, 0.6601], ["Hf", "4c", 0.2016, 0.9967, 0.5899], ["Hf", "4c", 0.2098, 0.4951, 0.0881], ["O", "2a", 0, 0.312, 0], ["O", "2b", 0, 0.822, 0.5], ["O", "4c", 0.0966, 0.663, 0.2587], ["N", "4c", 0.104, 0.1569, 0.7569], ["N", "4c", 0.1474, 0.8549, 0.0029], ["N", "4c", 0.1508, 0.3632, 0.5048], ["N", "4c", 0.2471, 0.2122, 0.2508]], "relaxed_in": "r²SCAN", "starting_structure": "a calculated one from the Materials Project"}, "ground_state": {"method": "r²SCAN", "program": "dft", "energy_above_hull_meV_per_atom": 76, "magnetic_order": "none"}, "notes_on_the_results": {"notes": ["The remaining notes are on the crystal's structure and ground state.", "The crystal lies 76 meV per atom above another structure of this formula, one from the Materials Project in space group P1."]}, "run_times": {"this_property": ["r²SCAN single point with band energies, 5 runs (20 atoms, 50 k-points): from 19 s (bands at 69 k-points) to 1.7 min (bands at 320 k-points) on 16 vCPUs (Intel Xeon), summing to 4.8 min.", "r²SCAN single point with band energies (20 atoms, 50 k-points, bands at 1 k-point): 27 s on 4 vCPUs (Intel Xeon).", "BoltzTraP2, band interpolation and Boltzmann transport (20 atoms, 7 bands, 564 irreducible k-points): 7 s on 4 vCPUs (Intel Xeon).", "Together these used 80 vCPU-minutes."]}}